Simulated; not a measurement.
{"formula": "Co3Ni12Al", "space_group": "P4/mmm", "property": "band gap", "method": {"name": "HSE06, without phonons or spin–orbit coupling", "program": "dft", "known_error": "In our tests HSE06 closed several narrow gaps, of up to 0.3 eV, and an optical one of 0.75 eV. A zero can also be false where the real crystal has a lower symmetry."}, "notes": ["The remaining notes are on the crystal's structure and ground state.", "r²SCAN puts the magnetic metals Cr, Fe and Co too low in energy beside many of their compounds, so one that has been made can seem unstable, most of all where that element is among its competing phases.", "r²SCAN can give a metal moments that are too large, or that the real one lacks, and can choose the wrong order."], "structure": {"cell": {"a": 3.488, "c": 14.093}, "sites": [["Co", "1a", 0, 0, 0], ["Co", "2g", 0, 0, 0.2486], ["Ni", "1c", 0.5, 0.5, 0], ["Ni", "1d", 0.5, 0.5, 0.5], ["Ni", "2h", 0.5, 0.5, 0.249], ["Ni", "4i", 0, 0.5, 0.1243], ["Ni", "4i", 0, 0.5, 0.3724], ["Al", "1b", 0, 0, 0.5]], "relaxed_in": "r²SCAN", "starting_structure": "a calculated one, made by putting other elements into a structure from the Materials Project or the Crystallography Open Database and relaxing it with the learned potential PET-OMat"}, "values": {"band_gap_eV": 0.0}, "ground_state": {"method": "r²SCAN", "program": "dft", "energy_above_hull_meV_per_atom": 23, "band_gap_eV": 0.0, "magnetic_order": "ferromagnetic"}, "notes_on_the_results": {"notes": ["Neither spin has a gap at the Fermi level in HSE06."]}, "run_times": {"this_property": ["HSE06 single point with band energies (16 atoms, 98 k-points, bands at 11 k-points, spin-polarised): 49 s on 16 vCPUs (AMD EPYC).", "HSE06 single point (16 atoms, 98 k-points, spin-polarised): 47 s on 16 vCPUs (AMD EPYC).", "Together these used 26 vCPU-minutes."]}}